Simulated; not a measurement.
{"step": "SiBrCl2* → SiBrCl* + Cl*", "face": "C54-TiSi₂(131)", "about": "Part of a network of reactions for the thermal atomic layer deposition of TiSi2 on itself. The slab was cut from the crystal at rev-vdW-DF2's lattice (a = 4.805, b = 8.267, c = 8.541 Å), and is 7.5 Å thick, with its lowest 50% of atoms held and Si and Ti outermost. In rev-vdW-DF2 its surface energy is 10% above that of the lowest face that was tried, (111), at chemical potentials midway between those of the film's equilibria with its two neighbouring solids. In rev-vdW-DF2's tests of this slab with Cl, CO and an adatom, a finer k-mesh than the energies' moved an energy of adsorption by up to 0.01 eV (0.8%), a wider cell (where the site was the same) by 0.008 eV (0.5%), and more held layers by 0.01 eV (0.7%), where the percentages are of those energies' mean size. By rev-vdW-DF2's static energies this ending would take up more Si even at the film's Si-poor limit, so a lone fragment here binds to a face that would probably be partly covered. The film is taken to be this form of the crystal, though it may grow in another, or be amorphous.", "method": "Plane-wave PAW DFT in our DFT code. rev-vdW-DF2 made the structures and vibrations, from starts that learned potentials proposed, and r²SCAN+rVV10, optB88-vdW and RPBE are single points on those structures. optB88-vdW is close kin to rev-vdW-DF2, so their agreement shows little, and RPBE has no dispersion, so it binds large fragments too weakly. A star marks what is adsorbed. Each fragment is alone in its cell on a clean face, where a film that grows is crowded and rough. Energies are electronic, with no zero-point energy unless they say so. The slab is Ti24Si48, with its lowest 36 atoms held, in a cell of 1.11 nm² by 25 Å, with a dipole correction. Its k-mesh is 2×2 shifted for structures and 3×3 shifted for energies, which are extrapolated from a Gaussian smearing of 0.2 eV. Each energy had a search for lower electronic states. rev-vdW-DF2's also tested for a magnet, and the other methods have spin only where it found one. Wavenumbers are with the slab held still, so by the reduced mass the stretch of a bond to one of its atoms is too low, by up to about half where that atom is much the lighter. Reactants and products are each at their lowest found, and apart, from runs that aren't among those timed here. Atoms count as bonded within 1.22 times the sum of their covalent radii plus 0.1 Å, and hollows of different stacking aren't told apart.", "search": "The learned potential PET-MAD began 18 scans and 40 guesses with the bonds half made, and refined the lowest, which it also tried at 24 other places. Another learned potential climbed from 32 copies of the lowest tops. DFT tried 3 of the lowest paths, and a lower one may exist. Moves between sites and conformers are taken to be faster than the step. One calculator jumped between all these structures, which is the likely cause of any warning on its trajectory's energy.", "known_errors": ["Against 15 barriers of small molecules on Ru, Rh, Ir and NiAl, derived from measurements (three are those of functionals that match molecular beams, one of them RPBE), the mean absolute error was 0.41 eV (46% of the mean size) in rev-vdW-DF2, 0.50 (55%) in r²SCAN+rVV10, 0.35 (39%) in optB88-vdW and 0.16 (18%) in RPBE. On average rev-vdW-DF2 put the 7 from the gas 0.56 eV (77%) too low, the 5 splittings on the surface 0.29 eV (31%) too low and the 3 recombinations 0.28 eV (22%) too high. In rev-vdW-DF2, 29 differences between them of over 0.2 eV (0.87 on average) were 58% off, and 86% had the right sign. So rev-vdW-DF2 missed our pass mark (0.2 eV and 25%, with differences under 50% off and 85% right in sign). RPBE met it. Trends between faces are barely tested. No measured case had a halogen, a precursor or a large ligand, or was on Mo or a silicide.", "A random 162 steps were searched again on PET-MAD alone, about three times as hard and from another seed. In rev-vdW-DF2 its top was over 0.1 eV lower (about 14% of a typical barrier) in 24, and that much higher in 11. Only 10 of the lower ones were converged saddles that lead to the products, and those were at most 0.5 eV lower.", "As a test of the program alone, VASP made r²SCAN+rVV10 single points on the same structures for 1099 steps of smaller fragments without spin. Its barriers differed from our DFT code's by a mean 0.004 eV (0.6% of their mean size), and by at most 0.03."], "outcome": "The top is a saddle that was converged on DFT's forces, with a negative curvature along its mode. DFT relaxations from its two sides gave the structures before and after it. Those could stop at 0.05 eV/Å, so either may be a shelf and no true minimum.", "top_above_the_reactants_eV": {"rev-vdW-DF2": 0.17, "r²SCAN+rVV10": 0.22, "optB88-vdW": 0.16, "RPBE": 0.17, "range": "0.06 eV, 33% of their mean size (0.06 eV without RPBE)"}, "reaction_energy_eV": {"rev-vdW-DF2": -1.16, "r²SCAN+rVV10": -1.36, "optB88-vdW": -1.16, "RPBE": -1.16, "range": "0.20 eV, 17% of their mean size (0.20 eV without RPBE)", "signs": "agree"}, "rates": {"about": "By transition-state theory, at kT/h over the highest in free energy of the top and the two sides, with no tunnelling, diffusion or count of equivalent paths. Where two fragments meet, a constant is per site, and is to be multiplied by both coverages. The adsorbate's atoms vibrate harmonically on a rigid slab, with imaginary modes and those under 50 cm⁻¹ raised to that, which understates the entropy of what is loosely bound.", "°C": [200, 300, 400], "forward": {"rev-vdW-DF2_zero_point_change_to_the_top_eV": -0.01, "rev-vdW-DF2_prefactor_over_the_top_at_300_°C_per_s": "2.9e+12", "log10_rate_constant_per_s": {"rev-vdW-DF2": [10.7, 11.0, 11.3], "r²SCAN+rVV10": [10.2, 10.6, 10.9], "optB88-vdW": [10.9, 11.1, 11.4], "RPBE": [10.7, 11.0, 11.2], "range": [0.7, 0.5, 0.5], "range_without_RPBE": [0.7, 0.5, 0.5]}}, "backward": {"rev-vdW-DF2_zero_point_change_to_the_top_eV": -0.01, "rev-vdW-DF2_prefactor_over_the_top_at_300_°C_per_s": "2.4e+12", "log10_rate_constant_per_s": {"rev-vdW-DF2": [-1.7, 0.8, 2.5], "r²SCAN+rVV10": [-4.4, -1.4, 0.6], "optB88-vdW": [-1.6, 0.9, 2.6], "RPBE": [-1.8, 0.7, 2.5], "range": [2.8, 2.3, 2.0], "range_without_RPBE": [2.8, 2.3, 2.0]}}}, "in_rev-vdW-DF2": {"apart": {"SiBrCl2*": "Si to 1 Si and 2 Ti; Cl to 1 Ti; Br to 1 Ti", "Cl*": "Cl to 1 Ti", "SiBrCl*": "Cl to 1 Ti; Si to 3 Si and 2 Ti; Br to 1 Ti"}, "along_the_path": {"before": {"eV_against_the_top_on_the_structures_mesh": -0.05, "parting_Cl1–Si2_Å": 2.34, "bonded": "Cl to 1 Ti (×2); Si to 1 Si and 2 Ti"}, "top": {"eV_against_the_top_on_the_structures_mesh": 0.0, "parting_Cl1–Si2_Å": 2.74, "bonded": "Cl to 1 Ti (×2); Si to 1 Si and 2 Ti"}, "after": {"eV_against_the_top_on_the_structures_mesh": -0.44, "parting_Cl1–Si2_Å": 4.91, "bonded": "Cl to 1 Ti (×2); Si to 1 Si and 2 Ti"}}, "at_the_top": {"bonds_to_the_slab_Å": {"Cl1–Ti(s)": [2.4], "Si2–Ti(s)": [2.48, 3.06], "Si2–Si(s)": [2.92], "Cl3–Ti(s)": [2.44]}, "own_bonds_Å": {"Si2–Cl3": 2.31, "Si2–Br4": 2.25}, "bader_charge_e": -0.9, "bader_charges_e": {"Cl1": -0.61, "Si2": 0.99, "Cl3": -0.67, "Br4": -0.61}, "work_function_eV": {"clean": 4.38, "with_it": 4.9}, "d_band_centre_of_the_bonded_atoms_when_clean_eV": 1.04, "largest_move_of_a_slab_atom_Å": 0.17, "wavenumbers_cm-1": "108i 34 44 71 87 117 145 163 187 238 297 425", "structure_Å": "Cl1 0.00 0.00 2.21; Si2 2.69 0.22 1.74; Cl3 2.41 2.41 2.42; Br4 3.25 -0.63 3.75; Ti(s) -1.00 -0.46 0.08; Ti(s) 3.47 -0.22 -0.57; Ti(s) 2.57 2.74 0.01; Si(s) 1.44 -1.66 -0.10"}}, "run_times": ["a search for a fragment's poses with the learned potential PET-MAD (76 atoms): 841 s on 16 vCPUs (Intel Xeon).", "a search for a step's saddles with the learned potential PET-MAD (76 atoms): 1,041 s on 16 vCPUs (AMD EPYC).", "rev-vdW-DF2 search for a saddle and its ends in our DFT code, with the learned potential PET-MAD choosing the steps, 2 runs (76 atoms): 676 to 1,208 s each on 16 vCPUs (Intel Xeon).", "rev-vdW-DF2 relaxation of a slab in our DFT code (72 atoms): 31 s on 16 vCPUs (AMD EPYC).", "rev-vdW-DF2 single point on a slab in our DFT code, with a search for lower electronic states, 3 runs (72 to 76 atoms): 14 to 668 s each on 16 vCPUs (AMD EPYC, Intel Xeon).", "r²SCAN+rVV10 single point on a slab in our DFT code, with a search for lower electronic states, 2 runs (72 to 76 atoms): 104 to 115 s each on 16 vCPUs (AMD EPYC, Intel Xeon).", "optB88-vdW single point on a slab in our DFT code, with a search for lower electronic states, 2 runs (72 to 76 atoms): 31 to 85 s each on 16 vCPUs (AMD EPYC, Intel Xeon).", "RPBE single point on a slab in our DFT code, with a search for lower electronic states, 2 runs (72 to 76 atoms): 40 to 65 s each on 16 vCPUs (Intel Xeon).", "searches for saddles and their ends with a learned potential, and not DFT (76 atoms): 17 s on one shared H100.", "rev-vdW-DF2 force constants of an adsorbate by finite differences in our DFT code (76 atoms): 309 s on 16 vCPUs (Intel Xeon)."]}